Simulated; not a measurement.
{"formula": "Ca8Mg2In", "space_group": "Imm2", "property": "Bader charges", "method": {"name": "r²SCAN, with Bader's analysis of the density", "program": "our DFT code", "known_error": "In our tests on over 100 crystals, our DFT code's and VASP's mean charges of an element differed by 0.01 e in the median, and by about 0.3 e at most, in perchlorates, where our DFT code's match a calculation with all the electrons."}, "notes": ["Sites are numbered by element in the order of the structure's list, and are given only where an element's atoms differ by 0.05 e or more.", "A Bader charge is not an oxidation state: in a salt it's usually smaller, and in an alloy it also counts how the atoms share the space.", "Our own script averages the atoms' charges, and gives any maximum of the density on a bond between two like atoms of a non-metal or metalloid to those atoms.", "Electrons between the atoms, as in an electride, count as an atom's unless the density has a maximum there."], "values": {"mean_charges_e": {"Ca": 1.13, "Mg": -2.96, "In": -3.13}, "charges_of_unlike_sites_e": {"Ca1": 1.18, "Ca2": 1.15, "Ca3": 1.17, "Ca4": 1.04, "Ca5": 1.15}, "mean_basin_volumes_Å3": {"Ca": 21.2, "Mg": 77.9, "In": 71.8}}, "structure": {"cell": {"a": 5.494, "b": 17.881, "c": 8.082}, "sites": [["Ca", "2a", 0, 0, 0], ["Ca", "2b", 0, 0.5, 0.1697], ["Ca", "4d", 0, 0.1536, 0.6184], ["Ca", "4d", 0, 0.2105, 0.0942], ["Ca", "4d", 0, 0.3949, 0.7962], ["Mg", "4d", 0, 0.3428, 0.3883], ["In", "2a", 0, 0, 0.4026]], "relaxed_in": "r²SCAN", "starting_structure": "a calculated one from the Alexandria database"}, "ground_state": {"method": "r²SCAN", "program": "our DFT code", "energy_above_hull_meV_per_atom": 49, "magnetic_order": "none"}, "run_times": {"this_property": ["Our DFT code, r²SCAN single point with Bader charges (11 atoms, 240 k-points): 18 s on 16 vCPUs (AMD EPYC)."]}}